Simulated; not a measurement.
{"formula": "C2H5NO", "space_group": "R3c", "property": "effective masses", "method": {"name": "r²SCAN+rVV10 without spin–orbit coupling or phonons, as the bare bands' conductivity masses, averaged over each edge's carriers at 300 K", "program": "The DFT code and BoltzTraP2 26.3.1"}, "notes": ["A carrier's mass is the harmonic mean over directions.", "The distance to the next band is the least at one k-point, among the states within 0.1 eV of the edge.", "The remaining notes are on the crystal's structure and ground state.", "In a crystal of molecules, the gap in r²SCAN+rVV10 was typically 35 to 45% narrower than by G₀W₀ in our tests."], "caution": "Some of these results are doubtful; see the notes after them.", "values": {"electron_mass_mₑ": 2.4, "electron_masses_by_direction_mₑ": {"in the ab plane": 2.0, "along c": 3.5}, "electron_density_of_states_mass_mₑ": 2.3, "effective_density_of_conduction_states_at_300_K_per_cm3": 8.7e+19, "conduction_bottom_at": "Γ", "distance_to_the_next_conduction_band_eV": 0.21, "hole_mass_mₑ": 7.4, "hole_masses_by_direction_mₑ": {"in the ab plane": 7.3, "along c": 7.4}, "hole_density_of_states_mass_mₑ": 8.2, "effective_density_of_valence_states_at_300_K_per_cm3": 5.9e+20, "valence_top_at": "Γ", "distance_to_the_next_valence_band_eV": 0.0}, "structure": {"cell": {"a": 11.392, "c": 12.476}, "sites": [["C", "18b", 0.0066, 0.3435, 0], ["C", "18b", 0.0131, 0.1999, 0.3358], ["H", "18b", 0.0921, 0.5154, 0.2653], ["H", "18b", 0.1105, 0.5621, 1.0036], ["H", "18b", 0.1795, 0.4254, 0.2478], ["H", "18b", 0.1788, 0.0413, 0.4045], ["H", "18b", 0.1762, 0.034, 0.2628], ["O", "18b", 0.0911, 0.4269, 0.7094], ["N", "18b", -0.0024, 0.2322, 0.6145]], "relaxed_in": "r²SCAN+rVV10", "starting_structure": "a measured one from the Crystallography Open Database"}, "ground_state": {"method": "r²SCAN+rVV10", "program": "dft", "energy_above_hull_meV_per_atom": 61, "magnetic_order": "none"}, "notes_on_the_results": {"notes": ["Two bands meet at the valence top, to within 5 meV.", "The remaining notes are on the crystal's structure and ground state.", "Its volume ends 10% smaller and its cell's c ends 8% shorter than in the measured structure from which it began. The calculation leaves out thermal and zero-point expansion."], "on_the_method": {"known_error": "We have no test on crystals of molecules or on bands as narrow as its holes', whose masses depend strongly on the functional, and whose real carriers often hop as small polarons."}}, "run_times": {"this_property": ["r²SCAN+rVV10 single point with band energies, 5 runs (54 atoms, 3×3×3 k-mesh): from 9 s (bands at 23 k-points) to 65 s (bands at 320 k-points) on 16 vCPUs (AMD EPYC), summing to 2.8 min.", "BoltzTraP2, band interpolation and Boltzmann transport (54 atoms, 14 bands, 139 irreducible k-points): 5 s on 4 vCPUs (AMD EPYC).", "Together these used 45 vCPU-minutes."]}}